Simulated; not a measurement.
{"material": "amorphous La₅₄Al₂₃Sr₁₆Si₇ oxide", "family": "amorphous high-κ oxides", "design": {"base": "La", "second": "Sr", "second_percent": 16, "third": "Al", "third_percent": 23, "fourth": "Si", "fourth_percent": 7, "nitrogen": 0}, "nominal_atomic_percent": {"Al": 9.37, "La": 22.0, "O": 59.27, "Si": 2.85, "Sr": 6.52}, "method": "One cell of this glass, which learned potentials quenched from the melt and DFT then relaxed. One cell's values scatter about the glass's. Springs kept the hot anions from pairing. So fast a quench leaves more disorder than a real glass has, and the composition may really crystallise or unmix. VASP then calculated the cells in r²SCAN+rVV10 at one k-point, without spin. A cell counts as relaxed if no force is over 0.15 eV/Å. A learned potential proposes how the ions follow a strain or a field, and directions in which it slides are pinned. That can leave one cell's modulus a fifth too high. The moduli are Voigt's averages, an upper bound. Neighbours are counted within 1.32 times the cation's usual distance to its three nearest anions, and their means are over the cations. The mean bond length averages each kind of bond's median. The formation energy is from the elements' crystals and molecules, whose runs had their own cutoff and k-meshes, with no correction. The electrons' responses are plain r²SCAN's. The spectrum is of independent electrons on a finer mesh, with the empty bands raised by HSE06's shift. Tauc's line is fitted where α is 30,000 to 200,000 per cm, and no gap is given where it ends well below the cells' lowest transitions. The index is at 633 nm, from ε∞ in a finite field, with that spectrum's dispersion.", "check_against_measurements": {"summary": "Against measurements on dense films and bulk glasses of oxides and oxynitrides, this method's mean error, and its root-mean-square error in a change, were: density 1% low and 5% (45 cases); Young's modulus 18% low and 21% (29 cases); index 1% high and 3% (34 cases); dielectric constant κ 3% low and 37% (76 cases); Tauc gap 13% low and 23% (31 cases, and 1 with no value). Over amorphous materials of all sorts, they were 1% high and 2% for 50 bond lengths, and 1% high and 13% for 53 coordination numbers. No formation energy or thermal conductivity was compared.", "properties": {"density": {"bar": "met", "least_change_taken_as_resolved": "12%"}, "Young's modulus": {"bar": "missed, with an error in a change of 21% (23% among films), against a bar of 11% and 64% for predicting no change", "least_change_taken_as_resolved": "26%"}, "refractive index": {"bar": "missed, with an error in a change of 4.1% among films, against a bar of 3.5% and 19% for predicting no change", "least_change_taken_as_resolved": "7%"}, "dielectric constant κ": {"bar": "missed, with an error in a change of 37% (45% among films), against a bar of 15% and 90% for predicting no change", "least_change_taken_as_resolved": "57%"}, "Tauc gap": {"bar": "missed, with an error in a change of 23%, against a bar of 9% and 39% for predicting no change", "least_change_taken_as_resolved": "26%"}, "mean bond length": {"bar": "missed, with an error in a change of 2.7% among films, against a bar of 2% and 22% for predicting no change", "least_change_taken_as_resolved": "4%"}, "mean coordination number": {"bar": "missed, with an error in a change of 13% (15% among films), against a bar of 10% and 69% for predicting no change", "least_change_taken_as_resolved": "17%"}}}, "known_limit": "In the comparison with measurements, five of nine films with much La or Zr had a calculated κ of 1.6 to 1.8 times the measured one, though two of LaLuO₃ had a third too little. So a rise in κ that comes from adding either may not be real.", "atoms_in_the_cell": {"Al": 9, "La": 23, "O": 61, "Si": 3, "Sr": 7}, "density_g_per_cm3": 5.201, "youngs_modulus_gpa": 81.875, "mean_coordination": 6.0, "mean_bond_length_angstrom": 2.351, "formation_energy_ev_per_atom": -3.493, "bulk_modulus_gpa": 75.304, "shear_modulus_gpa": 31.042, "failures": [], "structure_from_the_learned_potential": {"cubic_cell_side_angstrom": 11.789, "positions_angstrom": {"Al": [[11.586, 11.188, 0.593], [7.843, 4.72, 7.003], [5.3, 5.452, 7.957], [6.045, 10.986, 6.308], [0.397, 5.566, 11.632], [1.632, 9.994, 10.01], [4.923, 11.222, 9.448], [1.512, 3.34, 11.605], [9.451, 1.237, 1.22]], "La": [[3.311, 4.33, 2.201], [3.368, 3.125, 8.732], [6.071, 5.667, 11.579], [0.36, 6.037, 3.361], [9.388, 4.792, 0.487], [9.362, 8.099, 2.071], [9.508, 2.05, 6.549], [10.453, 7.897, 10.428], [7.618, 11.457, 3.097], [7.229, 2.074, 9.711], [8.946, 3.965, 3.867], [11.549, 5.077, 7.979], [11.504, 10.675, 4.341], [6.446, 2.69, 1.623], [8.459, 10.728, 11.022], [2.84, 11.005, 6.898], [5.447, 9.355, 0.811], [1.175, 2.758, 5.709], [9.133, 10.565, 7.297], [3.088, 6.811, 9.732], [0.223, 2.097, 2.551], [5.729, 2.477, 5.453], [3.229, 11.308, 3.375]], "O": [[4.724, 11.639, 5.322], [1.982, 10.235, 4.958], [9.599, 2.837, 1.844], [11.507, 6.833, 0.802], [3.463, 9.012, 2.343], [2.337, 6.671, 2.067], [2.555, 1.497, 7.194], [9.517, 4.986, 6.613], [7.184, 4.314, 5.4], [1.078, 11.171, 11.163], [6.129, 10.464, 10.47], [3.841, 6.874, 4.157], [10.799, 2.722, 4.641], [2.055, 5.041, 11.292], [4.71, 4.143, 6.917], [4.721, 11.521, 1.518], [6.319, 9.546, 3.752], [11.408, 2.737, 7.639], [10.666, 0.807, 0.028], [6.985, 5.958, 7.86], [5.063, 7.66, 10.764], [6.934, 9.364, 6.295], [9.014, 0.522, 9.05], [4.834, 3.881, 0.565], [8.772, 9.2, 9.234], [10.635, 0.136, 6.277], [4.897, 3.42, 3.542], [0.345, 10.171, 8.727], [5.197, 10.672, 7.813], [9.909, 5.826, 2.905], [7.84, 7.423, 4.535], [4.866, 4.901, 9.589], [1.48, 1.075, 4.227], [2.079, 5.062, 8.166], [10.598, 9.714, 0.332], [1.518, 8.384, 10.653], [7.704, 9.761, 1.257], [7.37, 4.746, 2.046], [0.379, 5.92, 5.661], [9.87, 0.14, 2.55], [1.679, 2.33, 10.234], [7.854, 0.897, 0.588], [2.216, 2.46, 1.161], [3.226, 10.671, 9.63], [4.933, 1.186, 9.701], [0.812, 11.206, 2.045], [8.643, 6.982, 0.025], [4.459, 6.991, 7.83], [7.348, 1.942, 3.729], [1.408, 3.923, 3.54], [0.019, 3.964, 0.577], [4.99, 6.908, 1.816], [8.828, 9.822, 4.545], [11.22, 9.28, 6.391], [7.622, 3.733, 11.166], [7.675, 3.132, 7.792], [11.051, 5.574, 10.282], [7.39, 0.312, 6.313], [11.312, 8.406, 3.348], [1.927, 8.601, 7.509], [11.335, 7.563, 8.238]], "Si": [[7.424, 8.958, 4.764], [3.67, 7.426, 2.654], [0.343, 8.863, 7.662]], "Sr": [[1.164, 8.724, 1.311], [10.073, 7.24, 5.66], [2.685, 6.656, 6.235], [3.18, 0.696, 11.615], [6.069, 5.888, 3.902], [11.596, 0.974, 9.393], [6.364, 8.359, 8.652]]}}, "structure_relaxed_by_dft": {"cubic_cell_side_angstrom": 11.773, "positions_angstrom": {"Al": [[11.606, 11.205, 0.557], [7.803, 4.694, 6.99], [5.264, 5.41, 7.945], [5.942, 11.049, 6.065], [0.42, 5.577, 11.636], [1.656, 9.973, 9.963], [4.948, 11.155, 9.241], [1.492, 3.327, 11.592], [9.425, 1.256, 1.287]], "La": [[3.288, 4.323, 2.15], [3.304, 3.109, 8.722], [6.052, 5.631, 11.5], [0.354, 6.07, 3.377], [9.38, 4.797, 0.47], [9.278, 8.072, 2.12], [9.471, 1.984, 6.447], [10.438, 7.879, 10.457], [7.611, 11.455, 3.209], [7.205, 2.061, 9.622], [8.904, 4.01, 3.876], [11.491, 5.07, 7.983], [11.459, 10.637, 4.345], [6.427, 2.686, 1.64], [8.438, 10.749, 11.109], [2.776, 11.023, 6.837], [5.342, 9.358, 0.637], [1.13, 2.8, 5.714], [9.218, 10.507, 7.439], [3.062, 6.814, 9.652], [0.209, 2.123, 2.543], [5.691, 2.538, 5.451], [3.128, 11.391, 3.287]], "O": [[4.626, 0.171, 5.279], [2.004, 10.218, 4.909], [9.577, 2.873, 1.858], [11.465, 6.839, 0.798], [3.458, 9.025, 2.289], [2.299, 6.674, 1.982], [2.373, 1.465, 7.264], [9.474, 4.96, 6.6], [7.116, 4.473, 5.371], [1.122, 11.157, 11.125], [6.128, 10.476, 10.35], [3.801, 6.856, 4.071], [10.768, 2.752, 4.612], [2.056, 5.022, 11.241], [4.645, 4.117, 6.899], [4.666, 11.538, 1.48], [6.301, 9.787, 4.824], [11.302, 2.77, 7.629], [10.659, 0.842, 0.104], [6.97, 5.824, 8.003], [5.052, 7.645, 10.686], [7.939, 8.616, 6.583], [8.969, 0.518, 9.148], [4.818, 3.795, 0.507], [8.823, 9.238, 9.413], [10.71, 0.135, 6.371], [4.889, 3.447, 3.497], [0.362, 10.147, 8.692], [5.24, 10.523, 7.601], [9.893, 5.828, 2.913], [7.792, 7.555, 4.133], [4.772, 4.879, 9.564], [1.434, 1.106, 4.239], [2.041, 5.04, 8.105], [10.571, 9.753, 0.335], [1.508, 8.369, 10.63], [7.503, 9.737, 1.439], [7.335, 4.756, 1.999], [0.36, 5.91, 5.678], [9.815, 0.201, 2.659], [1.641, 2.319, 10.217], [7.822, 0.884, 0.708], [2.21, 2.417, 1.146], [3.257, 10.616, 9.534], [4.93, 1.149, 9.459], [0.803, 11.215, 2.04], [8.58, 6.979, 0.036], [4.482, 6.968, 7.763], [7.375, 1.963, 3.796], [1.439, 3.949, 3.548], [0.056, 3.997, 0.647], [4.96, 6.916, 1.723], [8.916, 9.842, 4.455], [11.25, 9.234, 6.36], [7.633, 3.721, 11.087], [7.574, 3.034, 7.614], [11.036, 5.535, 10.291], [7.444, 0.154, 6.257], [11.298, 8.401, 3.332], [1.944, 8.527, 7.531], [11.282, 7.554, 8.243]], "Si": [[7.669, 8.906, 5.01], [3.638, 7.425, 2.569], [0.36, 8.817, 7.651]], "Sr": [[1.122, 8.736, 1.3], [10.02, 7.214, 5.712], [2.697, 6.629, 6.182], [3.235, 0.727, 11.489], [6.046, 5.931, 3.798], [11.617, 0.978, 9.266], [6.468, 8.274, 8.618]]}}, "run_times": ["melt and quench on the learned potential PET-MAD-S 1.6 (with VASP's single points, to correct its pressure), 6 runs (96 to 103 atoms): 5,562 to 8,272 s each on 4 vCPUs (AMD EPYC).", "r²SCAN+rVV10 relaxation in VASP, 6 runs (96 to 103 atoms): 718 to 3,343 s each on 16 vCPUs (AMD EPYC, Intel Xeon).", "r²SCAN response to a field in VASP, 4 runs (96 to 103 atoms): 2,023 to 6,559 s each on 16 vCPUs (AMD EPYC, Intel Xeon).", "r²SCAN+rVV10 force constants in VASP, 4 runs (96 to 103 atoms): 941 to 3,540 s each on 16 vCPUs (AMD EPYC).", "r²SCAN+rVV10 elastic constants in VASP, with no result: 3,012 s on 16 vCPUs (AMD EPYC).", "HSE06 levels in VASP, 4 runs (96 to 103 atoms): 239 to 525 s each on 16 vCPUs (AMD EPYC, Intel Xeon).", "r²SCAN optical spectrum in VASP, 4 runs (96 to 103 atoms): 645 to 1,967 s each on 16 vCPUs (AMD EPYC, Intel Xeon).", "r²SCAN+rVV10 elastic constants in VASP, 5 runs (100 to 103 atoms): 1,073 to 3,542 s each on 16 vCPUs (AMD EPYC, Intel Xeon)."]}